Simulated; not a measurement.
{"formula": "Ni3PtGe4", "space_group": "Pm", "property": "plasma frequency and Fermi velocity", "method": {"name": "r²SCAN", "program": "The DFT code and BoltzTraP2 26.3.1", "known_error": "In our tests on 28 metals, its plasma frequencies missed the measured ones by 13% in the median and were mostly too high, most of all in the magnets Fe and FeSn, at 1.7 and 2.6 times the measured."}, "notes": ["BoltzTraP2 interpolated the bands from 1264 irreducible k-points. The sums over the Fermi surface are at 300 K, without spin–orbit coupling. The plasma frequency is Drude's, unscreened. All electrons are taken to have one mean free path λ, which isn't calculated. Correlations that make electrons heavier are left out."], "structure": {"cell": {"a": 5.404, "b": 3.523, "c": 5.933, "beta": 90.13}, "sites": [["Ni", "1a", 0, 0, 0], ["Ni", "1a", 0.4924, 0, 0.8929], ["Ni", "1b", 0.5025, 0.5, 0.5085], ["Pt", "1b", 0.0031, 0.5, 0.3886], ["Ge", "1a", 0.3263, 0, 0.2755], ["Ge", "1a", 0.8002, 0, 0.6248], ["Ge", "1b", 0.1975, 0.5, 0.7922], ["Ge", "1b", 0.6874, 0.5, 0.0962]], "relaxed_in": "r²SCAN", "starting_structure": "a calculated one from the Open Quantum Materials Database"}, "values": {"plasma_frequency_eV": 4.6, "rms_fermi_velocity_1e5_m_per_s": 6.03, "resistivity_times_mean_free_path_1e-16_ohm_m2": 15.1, "lowest_plasma_frequency_eV": 4.0, "highest_plasma_frequency_eV": 5.04, "resistivity_times_mean_free_path_along_best_axis_1e-16_ohm_m2": 13.5, "resistivity_times_mean_free_path_along_worst_axis_1e-16_ohm_m2": 19.6}, "ground_state": {"method": "r²SCAN", "program": "dft", "energy_above_hull_meV_per_atom": 7, "magnetic_order": "none"}, "notes_on_the_results": {"notes": ["The plasma frequency is 5.04 eV along b, 4.71 along a and 4.00 along c, with a root mean square of 4.60. On their own k-mesh, these sums have 0.31 states per eV and atom at the Fermi level.", "The resistivity times λ is 13.5 × 10⁻¹⁶ Ω m² along a, 13.5 along b and 19.6 along c, with a harmonic mean of 15.1."]}, "run_times": {"this_property": ["r²SCAN single point with band energies, 5 runs (8 atoms, 400 k-points): from 16 s (bands at 185 k-points) to 39 s (bands at 1,264 k-points) on 16 vCPUs (AMD EPYC), summing to 1.9 min.", "BoltzTraP2, band interpolation and Boltzmann transport, 3 runs (8 atoms, 5 bands): from 11 s (185 irreducible k-points) to 21 s (1,264 irreducible k-points) on 4 vCPUs (AMD EPYC), summing to 45 s.", "Together these used 33 vCPU-minutes."]}}